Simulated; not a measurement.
{"formula": "MgFe2Pd8", "space_group": "C2/m", "property": "magnetic moments under pressure", "method": {"name": "r²SCAN, from cells of slightly less and more volume with the shape and atoms relaxed, at 0 K", "program": "dft", "known_error": "In our tests of r²SCAN on three strongly magnetic metals, the net moment's fall with pressure was within 12% of the measured one in two of them, but three times too small in YFe₂, and in 29 crystals whose d ln m/d ln V was 1 or more, another meta-GGA found no magnetic order in half, and typically differed by a factor of two in the rest."}, "notes": ["The remaining notes are on the crystal's structure and ground state.", "r²SCAN puts the magnetic metals Cr, Fe and Co too low in energy beside many of their compounds, so one that has been made can seem unstable, most of all where that element is among its competing phases.", "r²SCAN can give a metal moments that are too large, or that the real one lacks, and can choose the wrong order."], "values": {"log_moment_slope_with_log_volume": 0.16, "hydrostatic_bulk_modulus_GPa": 161}, "structure": {"cell": {"a": 13.761, "b": 3.967, "c": 6.173, "beta": 106.55}, "sites": [["Mg", "2a", 0, 0, 0], ["Fe", "4i", 0.276, 0, 0.3479], ["Pd", "4i", 0.1011, 0, 0.4655], ["Pd", "4i", 0.1809, 0, 0.9208], ["Pd", "4i", 0.3536, 0, 0.7949], ["Pd", "4i", 0.4551, 0, 0.2726]], "relaxed_in": "r²SCAN", "starting_structure": "a calculated one from the Alexandria database"}, "ground_state": {"method": "r²SCAN", "program": "dft", "energy_above_hull_meV_per_atom": 10, "magnetic_order": "ferromagnetic"}, "notes_on_the_results": {"notes": ["With 2% less and more volume (steps of 0.02 in ln V), and the shape and atoms relaxed, in the same magnetic order, the pressure changes by +3.38 and −3.04 GPa, which is a bulk modulus of 161 GPa. Each 1% of volume changes a by 0.30%, b by 0.36% and c by 0.37%, and the angles too.", "The integral of the spin density's size, which is 0.85 μB per atom, changes by −0.33% when squeezed and by +0.32% when stretched, so d ln m/d ln V is 0.16. The net moment changes by −0.025 and +0.026 μB per formula unit."]}, "run_times": {"this_property": ["r²SCAN relaxation in a fixed cell, 9 runs (11 atoms, 600 k-points, spin-polarised): from 39 s to 1.9 min (both of those: 2 steps) on 16 vCPUs (Intel Xeon), summing to 12 min."]}}